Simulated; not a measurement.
{"formula": "NbNiPd", "space_group": "Cmcm", "property": "optical response and colour of a metal", "method": {"name": "r²SCAN", "program": "dft", "known_error": "In our tests on 21 metals, its reflectance near 633 nm missed the measured one by 4 percentage points in the median, but by 19 to 28 in copper, TiN and AuAl₂, and in an earlier test by 38 in VN."}, "notes": ["The spectrum is that of independent particles, without local fields or spin–orbit coupling. The free electrons' damping isn't calculated, but taken as 0.1 eV. The transitions between bands are smeared by 0.1 eV, and their lifetimes, which would smooth peaks and dips, are left out.", "A reflectance is a flat surface's at normal incidence, and the colour is that of its mirror reflection in daylight. They and ε are means over polarisations. The film is free-standing and has that mean ε, and the sunlight is AM1.5G. The sphere is far smaller than the wavelength, and a value for a range is a mean over photon energy. The dip is the lowest clear local minimum from 390 to 750 nm, and its place is only rough.", "The lowest plasmon is taken as the first energy at which ε₁ rises through zero with an ε₂ under 2, or under 5 if that zero is sharp. The strongest peak of energy loss can lie far higher. Over 8 eV ε₁ often grazes zero, so the plasmon can be many eV wide, and another zero could have counted. Its energy hasn't been tested against measurement."], "values": {"unscreened_plasma_energy_of_free_electrons_eV": 4.77, "least_unscreened_plasma_energy_over_polarisations_eV": 3.47, "polarisation_of_plasmon_and_onset": "along a", "lowest_plasmon_eV": 11.2, "interband_onset_eV": null, "reflectance_percent": {"450 nm": 57, "550 nm": 57, "633 nm": 56, "650 nm": 56}, "permittivity_at_633_nm": {"ε1": 8.3, "ε2": 26}, "dip_in_reflectance": {"wavelength_nm": 500, "reflectance_percent": 55}, "interband_ε2": {"0.5 eV": 60, "0.75 eV": 49, "1 eV": 34, "1.25 eV": 29, "1.5 eV": 27, "2 eV": 27, "3 eV": 25, "5 eV": 9.9}, "colour_CIELAB": {"L*": 80, "a*": 1, "b*": 0, "C*": 1}, "sunlight_absorbed_by_an_opaque_piece_percent": 40, "daylight_through_a_10_nm_film_percent": 16, "width_of_hyperbolic_range_eV": 0.0, "absorption_of_a_small_sphere_in_water_um2_per_um3": {"400 to 700 nm": 9.4, "700 to 1350 nm": 4.3}, "mean_interband_ε2_from_800_to_2500_nm": 38}, "structure": {"cell": {"a": 2.761, "b": 14.022, "c": 4.387}, "sites": [["Nb", "4c", 0, 0.1038, 0.25], ["Ni", "4c", 0, 0.4493, 0.25], ["Pd", "4c", 0, 0.7846, 0.25]], "relaxed_in": "r²SCAN", "starting_structure": "a calculated one from the Alexandria database"}, "ground_state": {"method": "r²SCAN", "program": "dft", "energy_above_hull_meV_per_atom": 15, "magnetic_order": "none"}, "notes_on_the_results": {"notes": ["The free electrons' plasma energy is 4.77 eV (6.5 along a, 3.7 along b and 3.5 along c). The plasmon is given for light polarised along a, where the crystal conducts best. That polarisation's ε₁ first rises through zero at 2.44 eV, but with an ε₂ of 20 that is too damped to count as a plasmon. The lowest zero that is sharp, or has little loss, is the plasmon at 11.20 eV.", "For light polarised along a, the ε₂ of the transitions between bands is already over 1 at 0.3 eV, the lowest energy that is looked at, so no onset is given. A clear window, in which it stays under 1 just above the plasmon, is looked for only where the plasmon lies under 5 eV.", "At 633 nm, by axis, ε is −3.6 + 24i along a, 17 + 25i along b and 11 + 31i along c. Depending on the polarisation, it reflects 59% along a, 52% along b and 57% along c, a contrast of 7 points.", "The absorption of a small sphere of it in water has no strong, clear peak between 0.5 and 5 eV, but rises to 50 μm² per μm³ by 5 eV. The sphere's plasmon needs ε₁ near −3.5 and a small ε₂.", "From 0.48 eV to 2.44 eV, ε₁ is negative for one polarisation and positive for another, and that is the widest of several such stretches. But to count as hyperbolic it has to be larger in size than ε₂ in both, and no such range is 0.05 eV wide. Within that stretch it comes nearest at 1.00 eV, where ε is −32 + 37i along a, −7.8 + 34i along b and 20 + 38i along c."]}, "run_times": {"this_property": ["r²SCAN single point with independent-particle optics (6 atoms, 864 k-points, 432-point k-mesh for the optics, 109 bands, k·p interpolation between the k-points): 72 s on 4 vCPUs (AMD EPYC)."]}}